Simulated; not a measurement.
{"formula": "C36H30I2P2Pd", "space_group": "P-1", "property": "spin–orbit splittings at the band edges", "method": {"name": "r²SCAN with spin–orbit coupling", "program": "dft", "known_error": "In our tests on 11 semiconductors with no atom heavier than tellurium, r²SCAN's split-off energies were typically 5% under the measured ones (in Carrier and Wei, arXiv:cond-mat/0403409), while its gaps are usually too narrow, and its spin splittings have had only one test against measurement (Sakano et al., arXiv:1205.3005)."}, "notes": ["The bands, and so the gap, were made self-consistent with spin–orbit coupling, with no atom moved.", "The crystal has an inversion, which with time reversal keeps every level twofold, so no band's spins are split.", "Coordinates of k are in the reciprocal axes of the conventional cell.", "The remaining notes are on the crystal's structure and ground state.", "In a crystal of molecules, the gap in r²SCAN+rVV10 was typically 35 to 45% narrower than by G₀W₀ in our tests.", "With spin–orbit coupling a gap in r²SCAN+rVV10 is usually too narrow, so it needn't be nearer the real one than the gap without."], "structure": {"cell": {"a": 9.355, "b": 9.204, "c": 10.74, "alpha": 70.92, "beta": 87.11, "gamma": 66.23}, "sites": [["Pd", "1a", 0, 0, 0], ["C", "2i", 0.0452, 0.4908, 0.1644], ["C", "2i", 0.0817, 0.8102, 0.3424], ["C", "2i", 0.1112, 0.9516, 0.3275], ["C", "2i", 0.1126, 0.5749, 0.2123], ["C", "2i", 0.1226, 0.6806, 0.4653], ["C", "2i", 0.137, 0.334, 0.1544], ["C", "2i", 0.1792, 0.9648, 0.433], ["C", "2i", 0.1949, 0.2011, 0.766], ["C", "2i", 0.1892, 0.6947, 0.571], ["C", "2i", 0.2172, 0.8372, 0.5548], ["C", "2i", 0.2476, 0.2269, 0.64], ["C", "2i", 0.2734, 0.4967, 0.2527], ["C", "2i", 0.2907, 0.1797, 0.872], ["C", "2i", 0.2968, 0.2569, 0.1944], ["C", "2i", 0.364, 0.3383, 0.245], ["C", "2i", 0.3932, 0.234, 0.6206], ["C", "2i", 0.4339, 0.1916, 0.8519], ["C", "2i", 0.4849, 0.2192, 0.7257], ["P", "2i", -0.0006, 0.794, 0.2007], ["H", "2i", 0.0789, 0.4525, 0.8676], ["H", "2i", 0.0802, 0.0514, 0.2326], ["H", "2i", 0.0809, 0.2743, 0.114], ["H", "2i", 0.1045, 0.5676, 0.478], ["H", "2i", 0.176, 0.241, 0.5569], ["H", "2i", 0.2016, 0.0755, 0.4192], ["H", "2i", 0.2192, 0.5946, 0.6662], ["H", "2i", 0.2529, 0.1529, 0.971], ["H", "2i", 0.2654, 0.8498, 0.6384], ["H", "2i", 0.3288, 0.5603, 0.2887], ["H", "2i", 0.3691, 0.1342, 0.187], ["H", "2i", 0.4341, 0.2526, 0.5227], ["H", "2i", 0.4024, 0.7739, 0.2903], ["H", "2i", 0.4886, 0.2798, 0.2755], ["H", "2i", 0.5058, 0.1788, 0.9342], ["I", "2i", 0.2403, 0.7795, 0.9297]], "relaxed_in": "r²SCAN+rVV10", "starting_structure": "a measured one from the Crystallography Open Database"}, "values": {"r²SCAN_gap_without_the_coupling_eV": 2.14, "r²SCAN_gap_with_the_coupling_eV": 1.95, "valence_top_at": "zone-boundary point k = (0.5, 0, −0.5)", "conduction_bottom_at": "Γ", "valence_spin_splitting_meV": 0, "valence_spin_splitting_coefficient_α_eV_Å": 0, "conduction_spin_splitting_meV": 0, "conduction_spin_splitting_coefficient_α_eV_Å": 0}, "ground_state": {"method": "r²SCAN+rVV10", "program": "dft", "energy_above_hull_meV_per_atom": 164, "magnetic_order": "none"}, "notes_on_the_results": {"notes": ["Without the coupling, neither edge is a threefold level that lies clear of the other bands, so no split-off energy is given."]}, "run_times": {"this_property": ["r²SCAN single point, 2 runs (71 atoms): 10 s (18 k-points) and 44 s (48 k-points) on 16 vCPUs.", "r²SCAN single point with band energies, 2 runs (71 atoms, 18 k-points): 11 s (bands at 22 k-points) and 36 s (bands at 69 k-points) on 16 vCPUs.", "r²SCAN+SOC single point with band energies (71 atoms, 18 k-points, with a search for the band edges over many further k-points): 57 s on 16 vCPUs (Intel Xeon).", "Together these used 42 vCPU-minutes."]}}